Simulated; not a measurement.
{"formula": "Sc7Ru2Te2", "space_group": "Imm2", "property": "relaxed structure and formation energy", "method": {"name": "r²SCAN", "program": "dft", "known_error": "On alloys and other crystals with few anions or none in our tests, it missed measured formation enthalpies by 0.05 eV per atom and volumes by 1.5% on average. Its competing phases and elements may have used any of our builds. Put on one zero, their energies agreed within 0.13 meV per atom in nine of ten, but about one magnetic run in fifty ended in another state."}, "notes": ["A learned potential took the relaxation's first steps, and DFT finished it. No distortion of lower symmetry was looked for, except any that an order of spins or orbitals brings, so the crystal may be unstable against one.", "The values with spin–orbit coupling rest on a further run, with no atom moved and the spins started along c. All the others leave it out.", "The hull is built from a list of measured and predicted phases of these elements, in the same method. Most of those were relaxed by a learned potential and then loosely by DFT, which in a few left the potential's cell as it was.", "In our tests the cohesive energies of 22 transition metals missed by 0.4 eV per atom on average, and a compound carries its elements' errors in proportion.", "The states at the Fermi level are averaged over about 0.1 eV.", "A label such as Sc1 counts that element's sites, in the structure's order.", "The formation energy is relative to hcp Sc (ferromagnetic in r²SCAN, unlike the real metal; the moments lower that metal by about 40 meV per Sc atom), hcp Ru and trigonal Te.", "Our list of phases has no other structure of this formula, so none was compared.", "r²SCAN can give a metal moments that are too large, or that the real one lacks, and can choose the wrong order."], "caution": "Some of these results are doubtful; see the notes after them.", "structure": {"cell": {"a": 3.769, "b": 14.821, "c": 8.661}, "sites": [["Sc", "2a", 0, 0, 0], ["Sc", "4d", 0, 0.1358, 0.4121], ["Sc", "4d", 0, 0.3165, 0.6272], ["Sc", "4d", 0, 0.3469, 0.2557], ["Ru", "4d", 0, 0.2372, 0.9377], ["Te", "2a", 0, 0, 0.6635], ["Te", "2b", 0, 0.5, 0.7612]], "relaxed_in": "r²SCAN", "before_relaxation": {"source": "a calculated one, made by putting other elements into a structure from the Materials Project or the Crystallography Open Database and relaxing it with the learned potential PET-OMat", "space_group": "Imm2", "cell": {"a": 3.777, "b": 14.746, "c": 8.735}, "sites": [["Sc", "2a", 0, 0, 0], ["Sc", "4d", 0, 0.1363, 0.4153], ["Sc", "4d", 0, 0.3167, 0.6308], ["Sc", "4d", 0, 0.3492, 0.2613], ["Ru", "4d", 0, 0.2343, 0.9385], ["Te", "2a", 0, 0, 0.6641], ["Te", "2b", 0, 0.5, 0.766]]}}, "values": {"formation_energy_eV_per_atom": -0.754, "energy_above_hull_meV_per_atom": 21, "cohesive_energy_eV_per_atom": 4.87, "band_gap_eV": 0.0, "states_at_fermi_level_per_eV_per_atom": 0.54, "unenhanced_sommerfeld_coefficient_mJ_per_K2_per_mol_of_atoms": 1.28, "density_g_per_cm3": 5.3, "volume_Å3_per_atom": 21.99, "magnetic_order": "antiferromagnetic", "kind_of_order_is_decided_in_this_method": false, "net_moment_μB_per_formula_unit": 0.0, "formation_energy_with_spin_orbit_eV_per_atom": -0.75, "band_gap_with_spin_orbit_eV": 0.0, "states_at_fermi_level_with_spin_orbit_per_eV_per_atom": 0.55, "dimensions_of_bonding": 3, "is_polar": true, "nearest_neighbours_Å": {"Sc–Ru": 2.62, "Sc–Te": 2.91}, "neighbours": {"Sc1": "3 Te (1 at 2.91 and 2 at 2.94 Å), 10 Sc (4 at 3.49, 4 at 3.63 and 2 at 3.77 Å) and 2 Ru at 3.56 Å", "Sc2": "2 Ru at 2.67 Å (90° apart), 3 Te (1 at 2.97 and 2 at 3.05 Å) and 6 Sc at 3.18 to 3.53 Å", "Sc3": "3 Ru (2 at 2.62 and 1 at 2.93 Å), 1 Te at 2.96 Å and 8 Sc at 3.18 to 3.49 Å", "Sc4": "3 Ru (2 at 2.75 and 1 at 3.20 Å), 2 Te at 3.06 Å and 8 Sc at 3.25 to 3.63 Å", "Ru": "9 Sc at 2.62 to 3.56 Å", "Te1": "7 Sc (1 at 2.91, 2 at 2.97 and 4 at 3.06 Å)", "Te2": "8 Sc (2 at 2.94, 2 at 2.96 and 4 at 3.05 Å)"}, "shortest_distances_of_other_pairs_Å": {"Ru–Ru": 3.77}, "lowest_mixture_of_other_formulas": [{"formula": "Sc2Ru", "space_group": "I4/mmm", "share_of_atoms": 0.409, "formation_energy_eV_per_atom": -0.506, "structure_is_from": "OQMD"}, {"formula": "Sc6RuTe2", "space_group": "P-62m", "share_of_atoms": 0.409, "formation_energy_eV_per_atom": -0.793, "structure_is_from": "the Materials Project"}, {"formula": "ScTe", "space_group": "P6_3/mmc", "share_of_atoms": 0.182, "formation_energy_eV_per_atom": -1.342, "structure_is_from": "the Materials Project"}], "energy_above_that_mixture_meV_per_atom": 21}, "notes_on_the_results": {"notes": ["Through its 1 to 3 Te, each Sc shares a face with 0 to 1 Sc, edges with 0 to 2 Sc, and corners with 7 to 16 Sc (Sc–Te–Sc 64 to 150°). That count leaves out Ru.", "The magnetic order is undecided, since the lowest states are too close to rank with confidence."]}, "run_times": {"relaxation_and_ground_state": ["r²SCAN single point, 10 runs: from 17 s (11 atoms, 144 k-points, light settings) to 5.2 min (22 atoms, 80 k-points, spin-polarised, light settings) on 4 vCPUs, summing to 16 min.", "r²SCAN single point (22 atoms, 270 k-points, spin-polarised): 7 s on one H100 GPU.", "r²SCAN relaxation (11 atoms, 192 k-points, spin-polarised, 6 steps): 1.9 min on 4 vCPUs (Intel Xeon 6975P-C).", "r²SCAN single point (22 atoms, 72 k-points, spin-polarised, light settings): 3.4 min on 4 vCPUs (AMD EPYC).", "r²SCAN single point with band energies (22 atoms, 270 k-points, bands at 155 k-points, spin-polarised): 3.7 min on 16 vCPUs (AMD EPYC).", "r²SCAN single point with density of states (22 atoms, 48 k-points, 384-point k-mesh for the density of states, spin-polarised): 88 s on 16 vCPUs (AMD EPYC).", "r²SCAN+SOC single point with density of states (22 atoms, 48 k-points, 384-point k-mesh for the density of states): 3.2 min on 16 vCPUs (AMD EPYC).", "Together these used 3.7 vCPU-hours and 7 s of an H100."]}}